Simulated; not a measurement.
{"formula": "Li3Ba6I14", "space_group": "P3", "property": "Bader charges", "method": {"name": "r²SCAN+rVV10, with Bader's analysis of the density", "program": "our DFT code", "known_error": "In our tests on over 100 crystals, our DFT code's and VASP's mean charges of an element differed by 0.01 e in the median, and by about 0.3 e at most, in perchlorates, where our DFT code's match a calculation with all the electrons."}, "notes": ["A Bader charge is not an oxidation state: in a salt it's usually smaller, and in an alloy it also counts how the atoms share the space.", "Our own script averages the atoms' charges, and gives any maximum of the density on a bond between two like atoms of a non-metal or metalloid to those atoms.", "Electrons between the atoms, as in an electride, count as an atom's unless the density has a maximum there.", "The values leave out spin–orbit coupling."], "caution": "The crystal's structure or ground state is in some doubt; see the notes after the results.", "values": {"mean_charges_e": {"Li": 0.89, "Ba": 1.45, "I": -0.82}, "mean_basin_volumes_Å3": {"Li": 4.1, "Ba": 29.7, "I": 51.2}}, "structure": {"cell": {"a": 12.366, "c": 6.85}, "sites": [["Li", "1a", 0, 0, 0], ["Li", "1b", "1/3", "2/3", 0.4947], ["Li", "1c", "2/3", "1/3", 0.1503], ["Ba", "3d", 0.0355, 0.4658, 0.9011], ["Ba", "3d", 0.2978, 0.1988, 0.4069], ["I", "1a", 0, 0, 0.613], ["I", "1b", "1/3", "2/3", 0.1082], ["I", "3d", 0.0817, 0.2355, 0.1319], ["I", "3d", 0.178, 0.7464, 0.6292], ["I", "3d", 0.428, 0.2487, 0.9064], ["I", "3d", 0.5141, 0.0946, 0.3904]], "relaxed_in": "r²SCAN+rVV10", "starting_structure": "a calculated one from the Alexandria database"}, "ground_state": {"method": "r²SCAN+rVV10", "program": "our DFT code", "energy_above_hull_meV_per_atom": 31, "magnetic_order": "none"}, "notes_on_the_results": {"notes": ["The remaining notes are on the crystal's structure and ground state.", "The ground state's Fermi level lies about 0.3 eV above a gap of about 3.6 eV, with 1 electron between them for every 23 atoms. A functional without exact exchange, or a high symmetry, can spread out a carrier that the real crystal traps.", "In our runs, under 1% of the halogen-rich crystals that began from a measured structure were metals without moments. So the real crystal may distort, split its valences or take moments, and have a gap, though HSE06 seldom opened one in such a metal's own structure."]}, "run_times": {"this_property": ["Our DFT code, r²SCAN+rVV10 single point with Bader charges (23 atoms, 128 k-points): 82 s on 16 vCPUs (Intel Xeon)."]}}